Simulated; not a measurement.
{"formula": "Si3N4", "space_group": "Fd-3m", "property": "point defect", "of": {"defect": "interstitial Li"}, "method": {"name": "HSE06 supercell at one k-point, with the atoms held where r²SCAN left them after a search in PBEsol, and corrected for its size", "program": "VASP 6.6.1, with our DFT code for the band gap and the permittivities, and pydefect 0.10.1 for the correction"}, "notes": ["Charges from +1 to −1 were calculated, in a supercell of 84 atoms whose images lie 9.5 Å apart. There, at one mean-value k-point, away from Γ, VASP relaxed nine defect structures with PBEsol, and then, with r²SCAN, the best at each charge that the defect held. A relaxation stops, often at its first step in the second functional, once it is predicted to gain under 4 meV more in the first or 8 meV in the second, and that gain is counted. One that runs out of steps may have up to 50 meV left. The size correction (after Kumagai and Oba) uses a static permittivity of 12.0.", "Only its likeliest places were calculated, so a lower one may have been missed. Only the nearest neighbours are listed, so longer bonds may be left out.", "The remaining notes are on the crystal's structure and ground state.", "The gap in r²SCAN is typically 20 to 30% too narrow, by our tests."], "caution": "Some of these results are doubtful; see the notes after them.", "structure": {"origin_choice": 2, "cell": {"a": 7.73}, "sites": [["Si", "8a", 0.125, 0.125, 0.125], ["Si", "16d", 0.5, 0.5, 0.5], ["N", "32e", 0.2574, 0.2574, 0.2574]], "relaxed_in": "r²SCAN", "starting_structure": "a calculated one from the Open Quantum Materials Database"}, "values": {"host_band_gap_eV": 4.75, "stable_charges": [1], "further_charges_may_be_stable": true, "transition_levels": []}, "ground_state": {"method": "r²SCAN", "program": "our DFT code", "energy_above_hull_meV_per_atom": 161, "magnetic_order": "none"}, "notes_on_the_results": {"notes": ["VASP then ran HSE06 on four of the defect's structures and on the perfect cell, with the atoms held. Those are the states that were stable in r²SCAN or might become so, and the hybrid hasn't tested any other charge. The valence-band top is the perfect cell's highest level, moved by r²SCAN's step from its k-point to the true top, and the gap of 4.8 eV is HSE06's by our DFT code.", "The study in r²SCAN has these doubts. A charge more negative than 0 would be unusual for this defect, and isn't counted. Whether a charge more negative than +1 is stable isn't known, since that turns on an energy that this method can't give. The hybrid ran only on its structures, so a level beside a charge of −1 isn't settled here either.", "As the Fermi level rises through the gap, the defect's charge seems to go from +1 to −1. (+1/−1) isn't settled, and came out 4.13 eV above the valence-band top and 0.62 eV below the conduction-band bottom. It takes more than one electron at once (negative U), and there the charge 0 lies 0.42 eV higher.", "Counting from the valence-band top, the study from r²SCAN's energies, in the same gap, has (+1/−1) at 4.25 eV. Not all of that study's levels are settled.", "At a charge of +1, it has 2 Si at 1.89 Å and 6 N at 1.98 Å. At a charge of −1, it has 5 N at 1.75 to 2.06 Å and 2 Si at 2.10 to 2.13 Å, and one Si atom has moved 1.0 Å away from it.", "At a charge of −1 the defect has more electrons than its kind usually holds. The extra electrons may be trapped on the host's atoms beside it, and no run shows whether they would be lower if trapped far away.", "HSE06 often makes so wide a gap too narrow, by a few tenths of an eV or, in the widest, by over 2 eV, so levels may lie further from one edge or both than is given, and one just inside the true gap may be missed.", "The remaining notes are on the crystal's structure and ground state.", "The crystal lies 161 meV per atom above another structure of this formula, a measured one (COD 2102550) in space group P6_3/m."], "on_the_method": {"known_error": "This sort of defect wasn't checked systematically, but donors' levels deeper than 0.1 eV were 0.3 eV from measured ones on average, and anion vacancies' 0.5 eV."}}, "run_times": {"this_property": ["Our DFT code, r²SCAN single point (14 atoms, 5×5×5 k-mesh): 6 s on 4 vCPUs (AMD EPYC).", "Our DFT code, HSE06 single point with band energies (14 atoms, 4×4×4 k-mesh, bands at 1 k-point): 15 s on 16 vCPUs (AMD EPYC).", "Our DFT code, r²SCAN single point with band energies (14 atoms, 6×6×6 k-mesh, bands at 4 k-points): 5 s on 4 vCPUs (AMD EPYC).", "Our DFT code, r²SCAN DFPT Γ-point phonons, permittivity and Born charges with their ground state (14 atoms, 5×5×5 k-mesh, further k-points of its own for the field's response): 12 s on 16 vCPUs (AMD EPYC).", "pydefect, finite-size charge corrections, 14 runs: 2 to 3 s each on 4 vCPUs, summing to 32 s.", "Its runs, timed or not, include those on the perfect crystal, and the semilocal search for the defect's structures."]}}